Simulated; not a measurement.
{"formula": "K2BaFeO4", "space_group": "I-4", "property": "electric field gradients and quadrupole couplings", "method": {"name": "r²SCAN+U (U = 2.5 eV on Fe)", "program": "dft", "known_error": "In our tests on 74 crystals, none a known magnet or with a U, 83 quadrupole couplings lay typically 10% from the measured ones, but small ones can be far off, and in four salts with nearly degenerate d orbitals Fe's Mössbauer splittings were mostly 1.6 to 3 times too large."}, "notes": ["The gradients are for atoms at rest. Vzz is the tensor's principal value of largest size. A coupling is the size of eQVzz/h, for the isotope's tabulated quadrupole moment Q (Stone, IAEA, INDC(NDS)-0833, 2021). A site's number counts its element's sites in the structure's order.", "The gradients are those of the magnetic state, whose order, uneven filling of the orbitals or slight distortion can give a site a gradient or an asymmetry that the structure's symmetry forbids. Where it makes a site's atoms differ, the largest is given. An NQR line leaves out the hyperfine field of that order, which would split it.", "The remaining notes are on the crystal's structure and ground state.", "In our tests on oxides, the gap in r²SCAN with a U missed measured ones by 0.5 eV on average, and was about as often too wide as too narrow.", "r²SCAN+U can choose the wrong magnetic order, or give one to a crystal that really has none."], "caution": "Some of these results are doubtful; see the notes after them.", "structure": {"cell": {"a": 6.196, "c": 7.561}, "sites": [["K", "2a", 0, 0, 0], ["K", "2c", 0, 0.5, 0.25], ["Ba", "2b", 0, 0, 0.5], ["Fe", "2d", 0, 0.5, 0.75], ["O", "8g", 0.1897, 0.3035, 0.6679]], "relaxed_in": "r²SCAN+U (U = 2.5 eV on Fe)", "starting_structure": "a calculated one from the Alexandria database"}, "values": {"sites": {"K1": {"Vzz_1e21_V_per_m2": 1.96, "asymmetry": 0.0, "Vzz_axis": "along c", "isotope": "39K", "quadrupole_coupling_size_MHz": 2.85, "highest_NQR_line_MHz": 1.43}, "K2": {"Vzz_1e21_V_per_m2": 3.6, "asymmetry": 0.0, "Vzz_axis": "along c", "isotope": "39K", "quadrupole_coupling_size_MHz": 5.25, "highest_NQR_line_MHz": 2.63}, "Ba": {"Vzz_1e21_V_per_m2": 6.56, "asymmetry": 0.0, "isotope": "137Ba", "quadrupole_coupling_size_MHz": 37.4, "highest_NQR_line_MHz": 18.7}, "Fe": {"Vzz_1e21_V_per_m2": 8.46, "asymmetry": 0.0}, "O": {"Vzz_1e21_V_per_m2": -7.07, "asymmetry": 0.85, "isotope": "17O", "quadrupole_coupling_size_MHz": 4.38, "highest_NQR_line_MHz": 1.19}}}, "ground_state": {"method": "r²SCAN+U", "program": "dft", "energy_above_hull_meV_per_atom": 63, "magnetic_order": "antiferromagnetic"}, "notes_on_the_results": {"notes": ["Where the asymmetry is near 1, Vzz's sign and axis say little.", "The remaining notes are on the crystal's structure and ground state.", "The electrons with a U may settle in several states, and this is the lowest that a search found in this cell."]}, "run_times": {"this_property": ["r²SCAN+U single point with electric field gradients (16 atoms, 180 k-points, spin-polarised): 74 s on 16 vCPUs (Intel Xeon)."]}}